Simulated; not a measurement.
{"formula": "TlCuSe2", "space_group": "I-42d", "property": "relaxed structure and ground state", "method": {"name": "BEEF-vdW", "program": "VASP 6.6.1", "in_general": "The crystal is relaxed with density functional theory in VASP, a plane-wave PAW code, using BEEF-vdW, a nonlocal van der Waals functional that was trained on molecules, solids and surfaces, with spin. DFT starts from a learned potential's guess (PET-MAD or PET-OMat) where that lies near the starting structure, and from the starting structure too where the guess goes far. A few collinear magnetic orders are tried wherever a moment survives, and the relaxation keeps the starting symmetry unless such an order lowers it. All this is at 0 K, for perfectly ordered crystals, without zero-point energy, spin–orbit coupling or a Hubbard U. VASP gives the energies, forces and stresses, and our own optimiser moves the atoms and the cell, with the stress corrected for the finite cutoff."}, "values": {"volume_Å3_per_atom": 27.59, "density_g_per_cm3": 6.41, "formation_energy_eV_per_atom": -0.21, "band_gap_eV": 0.0, "magnetic_order": "none"}, "structure": {"cell": {"a": 6.027, "c": 12.154}, "sites": [["Tl", "4a", 0, 0, 0], ["Cu", "4b", 0, 0, 0.5], ["Se", "8d", 0.2973, 0.25, 0.125]], "relaxed_in": "BEEF-vdW", "starting_structure": "a measured one from the Crystallography Open Database", "before_relaxation": {"space_group": "I-42d", "cell": {"a": 5.844, "c": 11.623}, "sites": [["Tl", "4a", 0, 0, 0], ["Cu", "4b", 0, 0, 0.5], ["Se", "8d", 0.27, 0.25, 0.125]]}}, "measured": ["Measured at an unlisted temperature: a = 5.844 Å and c = 11.623 Å (Hahn et al., Zeitschrift für anorganische und allgemeine Chemie 271, 153, 1953; COD 1542209). The relaxed volume is 11.2% larger. In the measured cell, the relaxed fractional coordinates put every atom within 0.16 Å of its measured place. One Tl atom's 4 nearest Se in the measured crystal lie at a mean of 2.60 Å, and in the relaxed one the same atoms lie at a mean of 2.79 Å. Either the calculation or the measurement may be at fault, since published coordinates are often much less sure than the cell."], "notes_on_the_results": {"notes": ["Relaxed TlCuSe₂: space group I-42d, 8 atoms in the primitive cell, 27.59 Å³ per atom, 6.41 g/cm³", "Neighbours: Tl has 4 Se at 2.79 Å [TlSe₄ tetrahedron, angles 107 to 114°]. Cu has 4 Se at 2.46 Å [CuSe₄ tetrahedron, angles 104 to 112°]. Se has 2 Cu at 2.46 Å (121° apart) and 2 Tl at 2.79 Å.", "DFT ends in this structure both from the starting structure and from a learned potential's guess.", "Formation energy: −0.210 eV per atom, from hcp Tl (space group P6_3/mmc), fcc Cu (space group Fm-3m) and trigonal Se (space group P3_121).", "Magnetism: no moments. No lower state came from starting with parallel spins.", "Band gap (BEEF-vdW): none, as the valence and conduction bands overlap, by at least 0.05 eV. The density of states at the Fermi level, averaged over about 0.1 eV, is 0.09 per eV per atom."]}, "run_times": {"this_calculation": ["VASP, BEEF-vdW single point, 5 runs (8 atoms): from 31 s (32 k-points, spin-polarised, light settings) to 2.1 min (147 k-points, spin-polarised, light settings) on 16 vCPUs (AMD EPYC), summing to 5.0 min.", "The learned potential PET-OMat, finite-difference Hessian to precondition DFT's relaxation, 2 runs (8 atoms): 7 to 8 s each on 4 vCPUs (Intel Xeon).", "VASP, BEEF-vdW relaxation, 2 runs (8 atoms): 1.9 min (36 k-points, 5 steps) and 2.5 min (5×5×5 k-mesh, 3 steps) on 16 vCPUs (AMD EPYC).", "VASP, BEEF-vdW single point with band energies (8 atoms, 200 k-points, bands at 282 k-points): 4.8 min on 16 vCPUs (AMD EPYC).", "Together these used 3.8 vCPU-hours."]}}